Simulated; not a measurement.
{"formula": "La7Sn3", "space_group": "C2/m", "property": "optical response and colour of a metal", "method": {"name": "r²SCAN", "program": "dft", "known_error": "In our tests on 21 metals, its reflectance near 633 nm missed the measured one by 4 percentage points in the median, but by 19 to 28 in copper, TiN and AuAl₂, and in an earlier test by 38 in VN."}, "notes": ["The spectrum is that of independent particles, without local fields or spin–orbit coupling. The free electrons' damping isn't calculated, but taken as 0.1 eV. The transitions between bands are smeared by 0.1 eV, and their lifetimes, which would smooth peaks and dips, are left out.", "A reflectance is a flat surface's at normal incidence, and the colour is that of its mirror reflection in daylight. They and ε are means over polarisations. The film is free-standing and has that mean ε, and the sunlight is AM1.5G. The sphere is far smaller than the wavelength, and a value for a range is a mean over photon energy.", "r²SCAN misplaces the f levels of La, so the transitions from or to them are unreliable.", "The lowest plasmon is taken as the first energy at which ε₁ rises through zero with an ε₂ under 2, or under 5 if that zero is sharp. The strongest peak of energy loss can lie far higher. Over 8 eV ε₁ often grazes zero, so the plasmon can be many eV wide, and another zero could have counted. Its energy hasn't been tested against measurement."], "values": {"unscreened_plasma_energy_of_free_electrons_eV": 2.36, "least_unscreened_plasma_energy_over_polarisations_eV": 1.93, "polarisation_of_plasmon_and_onset": "in the direction in which the crystal conducts best", "lowest_plasmon_eV": 11.82, "interband_onset_eV": null, "reflectance_percent": {"450 nm": 52, "550 nm": 55, "633 nm": 57, "650 nm": 57}, "permittivity_at_633_nm": {"ε1": -2.6, "ε2": 21}, "interband_ε2": {"0.5 eV": 74, "0.75 eV": 47, "1 eV": 31, "1.25 eV": 26, "1.5 eV": 24, "2 eV": 21, "3 eV": 13, "5 eV": 7.4}, "plasmonic_quality_−ε1/ε2_at_633_nm": 0.12, "colour_CIELAB": {"L*": 79, "a*": 1, "b*": 3, "C*": 3}, "sunlight_absorbed_by_an_opaque_piece_percent": 42, "daylight_through_a_10_nm_film_percent": 24, "width_of_hyperbolic_range_eV": 0.0, "absorption_of_a_small_sphere_in_water_um2_per_um3": {"400 to 700 nm": 16, "700 to 1350 nm": 5.5}, "mean_interband_ε2_from_800_to_2500_nm": 37}, "structure": {"cell": {"a": 18.793, "b": 5.035, "c": 7.132, "beta": 106.22}, "sites": [["La", "2a", 0, 0, 0], ["La", "4i", 0.201, 0, 0.6363], ["La", "4i", 0.3702, 0, 0.1616], ["La", "4i", 0.4161, 0, 0.7032], ["Sn", "2c", 0, 0, 0.5], ["Sn", "4i", 0.1855, 0, 0.1517]], "relaxed_in": "r²SCAN", "starting_structure": "a calculated one from the Alexandria database"}, "ground_state": {"method": "r²SCAN", "program": "dft", "energy_above_hull_meV_per_atom": 35, "magnetic_order": "none"}, "notes_on_the_results": {"notes": ["The free electrons' plasma energy is 2.36 eV (2.7 along b, 2.4 nearly perpendicular to the ab plane and 1.9 at 4° from a). The plasmon is given for light polarised in the direction in which the crystal conducts best. That polarisation's ε₁ first rises through zero at 1.17 eV, but with an ε₂ of 25 that is too damped to count as a plasmon. The lowest zero that is sharp, or has little loss, is the plasmon at 11.82 eV.", "For light polarised in the direction in which the crystal conducts best, the ε₂ of the transitions between bands is already over 1 at 0.3 eV, the lowest energy that is looked at, so no onset is given. A clear window, in which it stays under 1 just above the plasmon, is looked for only where the plasmon lies under 5 eV.", "At 633 nm, depending on the polarisation, the reflectance runs from 56 to 59%, a contrast of 4 points by the unrounded values.", "The absorption of a small sphere of it in water has no strong, clear peak between 0.5 and 5 eV, but rises to 72 μm² per μm³ by 5 eV. The sphere's plasmon needs ε₁ near −3.5 and a small ε₂.", "From 1.18 eV to 1.92 eV, ε₁ is negative for one polarisation and positive for another, and that is the widest of several such stretches. But to count as hyperbolic it has to be larger in size than ε₂ in both, and no such range is 0.05 eV wide. Within that stretch it comes nearest at 1.59 eV, where ε is −3.2 + 25i nearly perpendicular to the ab plane and 3.0 + 24i along b."]}, "run_times": {"this_property": ["r²SCAN single point with independent-particle optics (10 atoms, 200 k-points, 100-point k-mesh for the optics, 233 bands, k·p interpolation between the k-points): 63 s on 16 vCPUs (AMD EPYC)."]}}